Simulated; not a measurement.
{"formula": "Pd8In2Se", "space_group": "Immm", "property": "plasma frequency and Fermi velocity", "method": {"name": "r²SCAN", "program": "The DFT code and BoltzTraP2 26.3.1", "known_error": "In our tests on 28 metals, its plasma frequencies missed the measured ones by 13% in the median and were mostly too high, most of all in the magnets Fe and FeSn, at 1.7 and 2.6 times the measured."}, "notes": ["BoltzTraP2 interpolated the bands from 1331 irreducible k-points. The sums over the Fermi surface are at 300 K, without spin–orbit coupling. The plasma frequency is Drude's, unscreened. All electrons are taken to have one mean free path λ, which isn't calculated. Correlations that make electrons heavier are left out."], "caution": "The crystal's structure or ground state is in some doubt; see the notes after the results.", "values": {"plasma_frequency_eV": 3.99, "rms_fermi_velocity_1e5_m_per_s": 5.0, "resistivity_times_mean_free_path_1e-16_ohm_m2": 16.3, "lowest_plasma_frequency_eV": 3.32, "highest_plasma_frequency_eV": 4.8, "resistivity_times_mean_free_path_along_best_axis_1e-16_ohm_m2": 10.8, "resistivity_times_mean_free_path_along_worst_axis_1e-16_ohm_m2": 24.5}, "structure": {"cell": {"a": 4.598, "b": 5.733, "c": 13.728}, "sites": [["Pd", "4g", 0, 0.249, 0], ["Pd", "4i", 0, 0, 0.1859], ["Pd", "8l", 0, 0.2423, 0.3602], ["In", "4j", 0.5, 0, 0.3176], ["Se", "2b", 0, 0.5, 0.5]], "relaxed_in": "r²SCAN", "starting_structure": "a calculated one from the Alexandria database"}, "ground_state": {"method": "r²SCAN", "program": "dft", "energy_above_hull_meV_per_atom": 56, "magnetic_order": "none"}, "notes_on_the_results": {"notes": ["The plasma frequency is 4.80 eV along a, 3.72 along c and 3.32 along b, with a root mean square of 3.99. On their own k-mesh, these sums have 0.40 states per eV and atom at the Fermi level.", "The resistivity times λ is 10.8 × 10⁻¹⁶ Ω m² along a, 19.6 along c and 24.5 along b, with a harmonic mean of 16.3.", "The remaining notes are on the crystal's structure and ground state.", "The crystal lies 56 meV per atom above another structure of this formula, one from the Materials Project in space group P4/mmm."]}, "run_times": {"this_property": ["r²SCAN single point with band energies, 8 runs (11 atoms, 240 k-points): from 9 s (bands at 192 k-points) to 44 s (bands at 665 k-points) on 16 vCPUs, summing to 3.0 min.", "BoltzTraP2, band interpolation and Boltzmann transport, 4 runs (11 atoms, 6 bands): from 6 s (77 irreducible k-points) to 17 s (1,331 irreducible k-points) on 4 vCPUs (AMD EPYC), summing to 38 s.", "Together these used 50 vCPU-minutes."]}}